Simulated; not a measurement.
{"material": "amorphous Lu₀.₈Hf₀.₂O₁.₆ on GaN", "family": "amorphous insulators on GaN and silicon carbide", "design": {"channel": "GaN", "host": "Lu", "guest": "Hf", "share": 0.2, "nitrogen": 0}, "what": "one periodic stack of amorphous Lu₀.₈Hf₀.₂O₁.₆ and GaN(0001), with two interfaces", "formula": "Ga120Hf8Lu32H18N120O73", "method": "Quenched from the melt with the learned potential PET-MAD, and partly relaxed in r²SCAN with the channel's inner planes held. The barriers use this stack's line-up, HSE06 edges for the channel, and dielectric-dependent PBE0 edges for the vibrating glass. The channel is two mirrored halves, whose backs are capped with hydrogen and face each other across a gap.", "check_against_measurements": {"summary": "Barriers for holes were compared with 18 photoemission values from three groups, mostly of simple oxides on GaN. A change of insulator within one group's values was 0.63 eV off, against 1.03 eV for predicting no change, but among the metal oxides alone it was hardly better than predicting no change. Barriers for electrons failed the same check (1.6 eV off, no better than no change), and oxynitrides, the interface's own dipole and the other properties are unchecked.", "properties": {"barrier for holes": {"bar": "missed, with an error in a change of 0.63 eV, where 0.5 was allowed and predicting no change gives 1.03", "least_change_taken_as_resolved": "0.65 eV"}}, "failed": {"barrier for electrons": "an error in a change of 1.63 eV, against a bar of 0.50 and 1.60 for predicting no change"}}, "caveats": ["The hybrid's gaps of these glasses can miss those of real films by about 2 eV either way. Silica's is 9.9 eV against a measured 8.9 (Afanas'ev and Stesmans, 2000), and MgO's barriers on GaN are 2.3 eV for holes and 0.1 for electrons, against a measured 1.2 and 2.8 (Supardan and colleagues, 2019)."], "caution": "Some of these results are doubtful; see the notes after them.", "quench_ps": 14.1, "barriers_ev": {"electrons": 1.352, "holes": 1.308}, "r2scan_gap_at_one_k_point_ev": 2.194, "largest_force_left_ev_angstrom": 0.043, "structure_from_learned_potential": {"lattice_angstrom": [[9.567, 5.524, 0.0], [-9.567, 5.524, 0.0], [0.0, 0.0, 44.953]], "sites_fractional": [["Ga", 0.0064, 0.5025, 0.6246], ["Ga", 0.1683, 0.8347, 0.6223], ["Ga", 0.0044, 0.0009, 0.6244], ["Ga", 0.1692, 0.3361, 0.6236], ["Ga", 0.3382, 0.6698, 0.6231], ["Ga", 0.3394, 0.1653, 0.6243], ["Ga", 0.5048, 0.505, 0.6238], ["Ga", 0.6754, 0.8388, 0.6236], ["Ga", 0.5036, 0.0006, 0.6237], ["Ga", 0.6743, 0.337, 0.624], ["Ga", 0.8391, 0.6709, 0.6226], ["Ga", 0.8376, 0.1669, 0.6224], ["N", 0.1707, 0.6684, 0.6095], ["N", 0.337, 0.0005, 0.6092], ["N", 0.1724, 0.1683, 0.6109], ["N", 0.338, 0.5028, 0.6095], ["N", 0.5062, 0.8362, 0.6097], ["N", 0.5059, 0.3367, 0.6107], ["N", 0.6706, 0.6691, 0.6097], ["N", 0.8402, 0.0024, 0.6088], ["N", 0.6697, 0.1685, 0.6099], ["N", 0.839, 0.5026, 0.61], ["N", 0.0034, 0.8364, 0.6087], ["N", 0.0033, 0.335, 0.6092], ["Ga", 0.1668, 0.6665, 0.5662], ["Ga", 0.3338, 0.0002, 0.566], ["Ga", 0.1672, 0.1666, 0.5668], ["Ga", 0.3339, 0.5003, 0.5662], ["Ga", 0.5008, 0.8337, 0.5663], ["Ga", 0.5007, 0.3338, 0.5667], ["Ga", 0.6669, 0.6669, 0.5662], ["Ga", 0.8344, 0.0001, 0.5659], ["Ga", 0.6668, 0.1669, 0.5663], ["Ga", 0.8342, 0.5, 0.5664], ["Ga", 0.0003, 0.834, 0.5658], ["Ga", 0.0005, 0.3338, 0.5661], ["N", 0.0, 0.5, 0.5521], ["N", 0.1667, 0.8333, 0.5521], ["N", 0.0, 0.0, 0.5521], ["N", 0.1667, 0.3333, 0.5521], ["N", 0.3333, 0.6667, 0.5521], ["N", 0.3333, 0.1667, 0.5521], ["N", 0.5, 0.5, 0.5521], ["N", 0.6667, 0.8333, 0.5521], ["N", 0.5, 0.0, 0.5521], ["N", 0.6667, 0.3333, 0.5521], ["N", 0.8333, 0.6667, 0.5521], ["N", 0.8333, 0.1667, 0.5521], ["Ga", 0.0, 0.5, 0.5086], ["Ga", 0.1667, 0.8333, 0.5086], ["Ga", 0.0, 0.0, 0.5086], ["Ga", 0.1667, 0.3333, 0.5086], ["Ga", 0.3333, 0.6667, 0.5086], ["Ga", 0.3333, 0.1667, 0.5086], ["Ga", 0.5, 0.5, 0.5086], ["Ga", 0.6667, 0.8333, 0.5086], ["Ga", 0.5, 0.0, 0.5086], ["Ga", 0.6667, 0.3333, 0.5086], ["Ga", 0.8333, 0.6667, 0.5086], ["Ga", 0.8333, 0.1667, 0.5086], ["N", 0.1667, 0.6667, 0.4944], ["N", 0.3333, 1.0, 0.4944], ["N", 0.1667, 0.1667, 0.4944], ["N", 0.3333, 0.5, 0.4944], ["N", 0.5, 0.8333, 0.4944], ["N", 0.5, 0.3333, 0.4944], ["N", 0.6667, 0.6667, 0.4944], ["N", 0.8333, 1.0, 0.4944], ["N", 0.6667, 0.1667, 0.4944], ["N", 0.8333, 0.5, 0.4944], ["N", 0.0, 0.8333, 0.4944], ["N", 1.0, 0.3333, 0.4944], ["Ga", 0.1667, 0.6667, 0.4508], ["Ga", 0.3333, 1.0, 0.4508], ["Ga", 0.1667, 0.1667, 0.4508], ["Ga", 0.3333, 0.5, 0.4508], ["Ga", 0.5, 0.8333, 0.4508], ["Ga", 0.5, 0.3333, 0.4508], ["Ga", 0.6667, 0.6667, 0.4508], ["Ga", 0.8333, 1.0, 0.4508], ["Ga", 0.6667, 0.1667, 0.4508], ["Ga", 0.8333, 0.5, 0.4508], ["Ga", 0.0, 0.8333, 0.4508], ["Ga", 1.0, 0.3333, 0.4508], ["N", 0.0, 0.5, 0.4366], ["N", 0.1667, 0.8333, 0.4366], ["N", 0.0, 0.0, 0.4366], ["N", 0.1667, 0.3333, 0.4366], ["N", 0.3333, 0.6667, 0.4366], ["N", 0.3333, 0.1667, 0.4366], ["N", 0.5, 0.5, 0.4366], ["N", 0.6667, 0.8333, 0.4366], ["N", 0.5, 0.0, 0.4366], ["N", 0.6667, 0.3333, 0.4366], ["N", 0.8333, 0.6667, 0.4366], ["N", 0.8333, 0.1667, 0.4366], ["Ga", 0.0, 0.5, 0.3931], ["Ga", 0.1667, 0.8333, 0.3931], ["Ga", 0.0, 0.0, 0.3931], ["Ga", 0.1667, 0.3333, 0.3931], ["Ga", 0.3333, 0.6667, 0.3931], ["Ga", 0.3333, 0.1667, 0.3931], ["Ga", 0.5, 0.5, 0.3931], ["Ga", 0.6667, 0.8333, 0.3931], ["Ga", 0.5, 0.0, 0.3931], ["Ga", 0.6667, 0.3333, 0.3931], ["Ga", 0.8333, 0.6667, 0.3931], ["Ga", 0.8333, 0.1667, 0.3931], ["N", 0.1667, 0.6667, 0.3788], ["N", 0.3333, 1.0, 0.3788], ["N", 0.1667, 0.1667, 0.3788], ["N", 0.3333, 0.5, 0.3788], ["N", 0.5, 0.8333, 0.3788], ["N", 0.5, 0.3333, 0.3788], ["N", 0.6667, 0.6667, 0.3788], ["N", 0.8333, 1.0, 0.3788], ["N", 0.6667, 0.1667, 0.3788], ["N", 0.8333, 0.5, 0.3788], ["N", 0.0, 0.8333, 0.3788], ["N", 1.0, 0.3333, 0.3788], ["H", 0.3333, 1.0, 0.3561], ["H", 0.1667, 0.1667, 0.3561], ["H", 0.3333, 0.5, 0.3561], ["H", 0.5, 0.8333, 0.3561], ["H", 0.6667, 0.6667, 0.3561], ["H", 0.6667, 0.1667, 0.3561], ["H", 0.8333, 0.5, 0.3561], ["H", 0.0, 0.8333, 0.3561], ["H", 1.0, 0.3333, 0.3561], ["Ga", 0.9969, 0.5003, 0.9999], ["Ga", 0.1634, 0.8321, 1.0], ["Ga", 0.9968, 0.9992, 0.0011], ["Ga", 0.1651, 0.3353, 0.0022], ["Ga", 0.3313, 0.6691, 0.9991], ["Ga", 0.3289, 0.1656, 0.0004], ["Ga", 0.4926, 0.4967, 0.9991], ["Ga", 0.6636, 0.8339, 0.9996], ["Ga", 0.4988, 0.0027, 0.0022], ["Ga", 0.6583, 0.3292, 0.999], ["Ga", 0.8264, 0.6639, 0.9985], ["Ga", 0.8318, 0.1692, 0.9999], ["N", 0.1635, 0.6657, 0.0141], ["N", 0.3288, 0.9991, 0.0144], ["N", 0.1637, 0.1657, 0.0147], ["N", 0.3324, 0.5044, 0.0146], ["N", 0.4985, 0.8345, 0.0142], ["N", 0.4953, 0.3326, 0.0143], ["N", 0.6611, 0.6654, 0.0131], ["N", 0.8293, 0.0002, 0.0141], ["N", 0.6663, 0.1691, 0.0147], ["N", 0.8275, 0.4976, 0.0128], ["N", 0.9943, 0.8294, 0.014], ["N", 0.9971, 0.3349, 0.0147], ["Ga", 0.1666, 0.6664, 0.0576], ["Ga", 0.3324, 0.9998, 0.058], ["Ga", 0.1665, 0.1664, 0.0581], ["Ga", 0.3341, 0.5014, 0.0578], ["Ga", 0.5, 0.833, 0.0577], ["Ga", 0.4998, 0.3335, 0.0576], ["Ga", 0.6663, 0.6665, 0.0571], ["Ga", 0.8326, 0.0, 0.0576], ["Ga", 0.6674, 0.1677, 0.058], ["Ga", 0.8325, 0.4997, 0.0571], ["Ga", 0.9992, 0.8323, 0.0575], ["Ga", 0.9994, 0.3336, 0.058], ["N", 0.0, 0.5, 0.072], ["N", 0.1667, 0.8333, 0.072], ["N", 0.0, 0.0, 0.072], ["N", 0.1667, 0.3333, 0.072], ["N", 0.3333, 0.6667, 0.072], ["N", 0.3333, 0.1667, 0.072], ["N", 0.5, 0.5, 0.072], ["N", 0.6667, 0.8333, 0.072], ["N", 0.5, 0.0, 0.072], ["N", 0.6667, 0.3333, 0.072], ["N", 0.8333, 0.6667, 0.072], ["N", 0.8333, 0.1667, 0.072], ["Ga", 0.0, 0.5, 0.1155], ["Ga", 0.1667, 0.8333, 0.1155], ["Ga", 0.0, 0.0, 0.1155], ["Ga", 0.1667, 0.3333, 0.1155], ["Ga", 0.3333, 0.6667, 0.1155], ["Ga", 0.3333, 0.1667, 0.1155], ["Ga", 0.5, 0.5, 0.1155], ["Ga", 0.6667, 0.8333, 0.1155], ["Ga", 0.5, 0.0, 0.1155], ["Ga", 0.6667, 0.3333, 0.1155], ["Ga", 0.8333, 0.6667, 0.1155], ["Ga", 0.8333, 0.1667, 0.1155], ["N", 0.1667, 0.6667, 0.1298], ["N", 0.3333, 1.0, 0.1298], ["N", 0.1667, 0.1667, 0.1298], ["N", 0.3333, 0.5, 0.1298], ["N", 0.5, 0.8333, 0.1298], ["N", 0.5, 0.3333, 0.1298], ["N", 0.6667, 0.6667, 0.1298], ["N", 0.8333, 1.0, 0.1298], ["N", 0.6667, 0.1667, 0.1298], ["N", 0.8333, 0.5, 0.1298], ["N", 0.0, 0.8333, 0.1298], ["N", 1.0, 0.3333, 0.1298], ["Ga", 0.1667, 0.6667, 0.1733], ["Ga", 0.3333, 1.0, 0.1733], ["Ga", 0.1667, 0.1667, 0.1733], ["Ga", 0.3333, 0.5, 0.1733], ["Ga", 0.5, 0.8333, 0.1733], ["Ga", 0.5, 0.3333, 0.1733], ["Ga", 0.6667, 0.6667, 0.1733], ["Ga", 0.8333, 1.0, 0.1733], ["Ga", 0.6667, 0.1667, 0.1733], ["Ga", 0.8333, 0.5, 0.1733], ["Ga", 0.0, 0.8333, 0.1733], ["Ga", 1.0, 0.3333, 0.1733], ["N", 0.0, 0.5, 0.1876], ["N", 0.1667, 0.8333, 0.1876], ["N", 0.0, 0.0, 0.1876], ["N", 0.1667, 0.3333, 0.1876], ["N", 0.3333, 0.6667, 0.1876], ["N", 0.3333, 0.1667, 0.1876], ["N", 0.5, 0.5, 0.1876], ["N", 0.6667, 0.8333, 0.1876], ["N", 0.5, 0.0, 0.1876], ["N", 0.6667, 0.3333, 0.1876], ["N", 0.8333, 0.6667, 0.1876], ["N", 0.8333, 0.1667, 0.1876], ["Ga", 0.0, 0.5, 0.2311], ["Ga", 0.1667, 0.8333, 0.2311], ["Ga", 0.0, 0.0, 0.2311], ["Ga", 0.1667, 0.3333, 0.2311], ["Ga", 0.3333, 0.6667, 0.2311], ["Ga", 0.3333, 0.1667, 0.2311], ["Ga", 0.5, 0.5, 0.2311], ["Ga", 0.6667, 0.8333, 0.2311], ["Ga", 0.5, 0.0, 0.2311], ["Ga", 0.6667, 0.3333, 0.2311], ["Ga", 0.8333, 0.6667, 0.2311], ["Ga", 0.8333, 0.1667, 0.2311], ["N", 0.1667, 0.6667, 0.2453], ["N", 0.3333, 1.0, 0.2453], ["N", 0.1667, 0.1667, 0.2453], ["N", 0.3333, 0.5, 0.2453], ["N", 0.5, 0.8333, 0.2453], ["N", 0.5, 0.3333, 0.2453], ["N", 0.6667, 0.6667, 0.2453], ["N", 0.8333, 1.0, 0.2453], ["N", 0.6667, 0.1667, 0.2453], ["N", 0.8333, 0.5, 0.2453], ["N", 0.0, 0.8333, 0.2453], ["N", 1.0, 0.3333, 0.2453], ["H", 0.3333, 1.0, 0.268], ["H", 0.1667, 0.1667, 0.268], ["H", 0.3333, 0.5, 0.268], ["H", 0.5, 0.8333, 0.268], ["H", 0.6667, 0.6667, 0.268], ["H", 0.6667, 0.1667, 0.268], ["H", 0.8333, 0.5, 0.268], ["H", 0.0, 0.8333, 0.268], ["H", 1.0, 0.3333, 0.268], ["O", 0.3642, 0.992, 0.8399], ["O", 0.3663, 0.9464, 0.9084], ["Hf", 0.2668, 0.0071, 0.876], ["Lu", 0.1872, 0.5116, 0.6935], ["O", 0.0261, 0.4767, 0.7274], ["Lu", 0.8713, 0.6949, 0.8753], ["O", 0.3349, 0.1701, 0.9585], ["O", 0.4271, 0.0145, 0.7214], ["O", 0.2904, 0.4276, 0.722], ["O", 0.7878, 0.1536, 0.7804], ["O", 0.8465, 0.677, 0.6638], ["Lu", 0.3377, 0.331, 0.6876], ["O", 0.6356, 0.3109, 0.9577], ["O", 0.1483, 0.8192, 0.7215], ["O", 0.8693, 0.6476, 0.7209], ["O", 0.8096, 0.6535, 0.9567], ["O", 0.0176, 0.4936, 0.6652], ["O", 0.6882, 0.2094, 0.7193], ["O", 0.349, 0.1849, 0.899], ["Lu", 0.521, 0.1784, 0.8128], ["O", 0.6967, 0.5304, 0.9021], ["O", 0.4764, 0.483, 0.9579], ["O", 0.6897, 0.0208, 0.902], ["O", 0.8033, 0.8251, 0.9041], ["O", 0.2559, 0.6723, 0.8526], ["Hf", 0.5282, 0.1708, 0.6912], ["O", 0.9764, 0.6451, 0.9095], ["Lu", 0.9768, 0.3122, 0.7601], ["Lu", 0.0801, 0.1951, 0.8664], ["Lu", 0.3054, 0.32, 0.9331], ["O", 0.0729, 0.8947, 0.8891], ["O", 0.9317, 0.191, 0.7184], ["O", 0.6845, 0.5569, 0.8437], ["Hf", 0.8521, 0.0164, 0.6921], ["Lu", 0.5098, 0.3858, 0.758], ["O", 0.4267, 0.2878, 0.8309], ["O", 0.3349, 0.1882, 0.7722], ["O", 0.8144, 0.6804, 0.7843], ["Lu", 0.0101, 0.8797, 0.8156], ["Lu", 0.1611, 0.6691, 0.9313], ["O", 0.2116, 0.3943, 0.8455], ["O", 0.8491, 0.1785, 0.9588], ["Lu", 0.0214, 0.3403, 0.9337], ["Lu", 0.3368, 0.5699, 0.7598], ["O", 0.6925, 0.8537, 0.6643], ["Lu", 0.8699, 0.322, 0.6925], ["Hf", 0.8105, 0.0328, 0.8113], ["O", 0.1952, 0.5142, 0.9076], ["O", 0.6068, 0.6167, 0.7238], ["Lu", 0.2396, 0.2512, 0.8077], ["Lu", 0.5306, 0.7151, 0.6934], ["Lu", 0.6687, 0.8589, 0.8717], ["Lu", 0.0089, 0.6508, 0.7545], ["Lu", 0.9952, 0.8313, 0.9351], ["Lu", 0.769, 0.7843, 0.7484], ["Lu", 0.3157, 0.8406, 0.6917], ["Lu", 0.6341, 0.6707, 0.8131], ["Lu", 0.5406, 0.3746, 0.8719], ["O", 0.4643, 0.9964, 0.7823], ["Lu", 0.1398, 0.5248, 0.8186], ["O", 0.997, 0.5006, 0.9575], ["Hf", 0.3394, 0.5695, 0.8758], ["O", 0.6593, 0.8384, 0.9569], ["O", 0.1741, 0.3452, 0.962], ["O", 0.2874, 0.6826, 0.791], ["O", 0.9719, 0.6855, 0.8359], ["O", 0.6904, 0.3401, 0.6666], ["O", 0.6341, 0.9959, 0.8395], ["O", 0.4146, 0.4487, 0.8935], ["O", 0.3656, 0.1728, 0.6655], ["O", 0.645, 0.3531, 0.7825], ["O", 0.1859, 0.3541, 0.6642], ["Hf", 0.7403, 0.1935, 0.8741], ["O", 0.0018, 0.0767, 0.7972], ["O", 0.8942, 0.1691, 0.849], ["O", 0.5092, 0.0239, 0.9612], ["O", 0.8401, 0.157, 0.6632], ["O", 0.9856, 0.9855, 0.9603], ["O", 0.994, 0.9837, 0.6658], ["O", 0.1682, 0.3897, 0.7838], ["O", 0.6812, 0.8633, 0.783], ["O", 0.5105, 0.5159, 0.6662], ["O", 0.1511, 0.8222, 0.959], ["O", 0.8128, 0.8626, 0.8367], ["Lu", 0.8024, 0.4543, 0.9289], ["O", 0.6076, 0.2404, 0.8988], ["Lu", 0.4134, 0.8378, 0.8244], ["Lu", 0.8028, 0.4967, 0.8138], ["O", 0.968, 0.4848, 0.7884], ["O", 0.4918, 0.0033, 0.6648], ["O", 0.6991, 0.2998, 0.8418], ["O", 0.3556, 0.7021, 0.7205], ["O", 0.3375, 0.7028, 0.9585], ["Lu", 0.6908, 0.5239, 0.6926], ["Hf", 0.0005, 0.8172, 0.6917], ["Hf", 0.4731, 0.1441, 0.9338], ["O", 0.5034, 0.7019, 0.8429], ["O", 0.9325, 0.9191, 0.7191], ["O", 0.3447, 0.681, 0.6644], ["O", 0.6776, 0.906, 0.72], ["O", 0.1568, 0.8356, 0.6632], ["O", 0.5111, 0.3296, 0.7122], ["Lu", 0.2893, 0.9835, 0.7584], ["O", 0.1101, 0.8416, 0.7802], ["Lu", 0.4975, 0.865, 0.9336], ["O", 0.8828, 0.3424, 0.8989], ["Lu", 0.6256, 0.6413, 0.9304], ["Lu", 0.8451, 0.0141, 0.9343], ["Lu", 0.6237, 0.0315, 0.7495], ["O", 0.0476, 0.1803, 0.9113], ["O", 0.5033, 0.7219, 0.9018], ["O", 0.1554, 0.0753, 0.843], ["O", 0.4762, 0.5271, 0.7827]]}, "structure_after_r2scan": {"lattice_angstrom": [[9.567, 5.524, 0.0], [-9.567, 5.524, 0.0], [0.0, 0.0, 44.953]], "sites_fractional": [["Ga", 0.0047, 0.5012, 0.625], ["Ga", 0.1665, 0.8336, 0.6226], ["Ga", 0.0028, 0.9998, 0.6248], ["Ga", 0.1675, 0.3354, 0.6237], ["Ga", 0.3365, 0.6691, 0.6235], ["Ga", 0.3372, 0.1642, 0.6246], ["Ga", 0.5026, 0.5042, 0.6241], ["Ga", 0.6737, 0.8377, 0.6239], ["Ga", 0.5019, 0.9997, 0.6239], ["Ga", 0.673, 0.3361, 0.6243], ["Ga", 0.8372, 0.6698, 0.6226], ["Ga", 0.8361, 0.1655, 0.6227], ["N", 0.1691, 0.6675, 0.6097], ["N", 0.3354, 0.9997, 0.6094], ["N", 0.1707, 0.1674, 0.611], ["N", 0.3364, 0.5022, 0.6097], ["N", 0.5049, 0.8354, 0.6099], ["N", 0.5043, 0.336, 0.611], ["N", 0.6688, 0.6682, 0.6098], ["N", 0.8388, 0.0012, 0.609], ["N", 0.6684, 0.1678, 0.6101], ["N", 0.8377, 0.5018, 0.6102], ["N", 0.0019, 0.8355, 0.6088], ["N", 0.0016, 0.334, 0.6094], ["Ga", 0.1667, 0.6664, 0.5664], ["Ga", 0.3337, 0.0001, 0.5663], ["Ga", 0.167, 0.1665, 0.567], ["Ga", 0.3338, 0.5004, 0.5664], ["Ga", 0.5008, 0.8337, 0.5665], ["Ga", 0.5006, 0.3338, 0.5669], ["Ga", 0.6667, 0.6669, 0.5664], ["Ga", 0.8343, 1.0, 0.5662], ["Ga", 0.6667, 0.1668, 0.5665], ["Ga", 0.8342, 0.5001, 0.5666], ["Ga", 0.0002, 0.8341, 0.566], ["Ga", 0.0004, 0.3337, 0.5663], ["N", 0.0, 0.5, 0.5521], ["N", 0.1667, 0.8333, 0.5521], ["N", 0.0, 0.0, 0.5521], ["N", 0.1667, 0.3333, 0.5521], ["N", 0.3333, 0.6667, 0.5521], ["N", 0.3333, 0.1667, 0.5521], ["N", 0.5, 0.5, 0.5521], ["N", 0.6667, 0.8333, 0.5521], ["N", 0.5, 0.0, 0.5521], ["N", 0.6667, 0.3333, 0.5521], ["N", 0.8333, 0.6667, 0.5521], ["N", 0.8333, 0.1667, 0.5521], ["Ga", 0.0, 0.5, 0.5086], ["Ga", 0.1667, 0.8333, 0.5086], ["Ga", 0.0, 0.0, 0.5086], ["Ga", 0.1667, 0.3333, 0.5086], ["Ga", 0.3333, 0.6667, 0.5086], ["Ga", 0.3333, 0.1667, 0.5086], ["Ga", 0.5, 0.5, 0.5086], ["Ga", 0.6667, 0.8333, 0.5086], ["Ga", 0.5, 0.0, 0.5086], ["Ga", 0.6667, 0.3333, 0.5086], ["Ga", 0.8333, 0.6667, 0.5086], ["Ga", 0.8333, 0.1667, 0.5086], ["N", 0.1667, 0.6667, 0.4944], ["N", 0.3333, 1.0, 0.4944], ["N", 0.1667, 0.1667, 0.4944], ["N", 0.3333, 0.5, 0.4944], ["N", 0.5, 0.8333, 0.4944], ["N", 0.5, 0.3333, 0.4944], ["N", 0.6667, 0.6667, 0.4944], ["N", 0.8333, 1.0, 0.4944], ["N", 0.6667, 0.1667, 0.4944], ["N", 0.8333, 0.5, 0.4944], ["N", 0.0, 0.8333, 0.4944], ["N", 1.0, 0.3333, 0.4944], ["Ga", 0.1667, 0.6667, 0.4508], ["Ga", 0.3333, 1.0, 0.4508], ["Ga", 0.1667, 0.1667, 0.4508], ["Ga", 0.3333, 0.5, 0.4508], ["Ga", 0.5, 0.8333, 0.4508], ["Ga", 0.5, 0.3333, 0.4508], ["Ga", 0.6667, 0.6667, 0.4508], ["Ga", 0.8333, 1.0, 0.4508], ["Ga", 0.6667, 0.1667, 0.4508], ["Ga", 0.8333, 0.5, 0.4508], ["Ga", 0.0, 0.8333, 0.4508], ["Ga", 1.0, 0.3333, 0.4508], ["N", 0.0, 0.5, 0.4366], ["N", 0.1667, 0.8333, 0.4366], ["N", 0.0, 0.0, 0.4366], ["N", 0.1667, 0.3333, 0.4366], ["N", 0.3333, 0.6667, 0.4366], ["N", 0.3333, 0.1667, 0.4366], ["N", 0.5, 0.5, 0.4366], ["N", 0.6667, 0.8333, 0.4366], ["N", 0.5, 0.0, 0.4366], ["N", 0.6667, 0.3333, 0.4366], ["N", 0.8333, 0.6667, 0.4366], ["N", 0.8333, 0.1667, 0.4366], ["Ga", 0.0, 0.5, 0.3931], ["Ga", 0.1667, 0.8333, 0.3931], ["Ga", 0.0, 0.0, 0.3931], ["Ga", 0.1667, 0.3333, 0.3931], ["Ga", 0.3333, 0.6667, 0.3931], ["Ga", 0.3333, 0.1667, 0.3931], ["Ga", 0.5, 0.5, 0.3931], ["Ga", 0.6667, 0.8333, 0.3931], ["Ga", 0.5, 0.0, 0.3931], ["Ga", 0.6667, 0.3333, 0.3931], ["Ga", 0.8333, 0.6667, 0.3931], ["Ga", 0.8333, 0.1667, 0.3931], ["N", 0.1667, 0.6667, 0.3788], ["N", 0.3333, 1.0, 0.3788], ["N", 0.1667, 0.1667, 0.3788], ["N", 0.3333, 0.5, 0.3788], ["N", 0.5, 0.8333, 0.3788], ["N", 0.5, 0.3333, 0.3788], ["N", 0.6667, 0.6667, 0.3788], ["N", 0.8333, 1.0, 0.3788], ["N", 0.6667, 0.1667, 0.3788], ["N", 0.8333, 0.5, 0.3788], ["N", 0.0, 0.8333, 0.3788], ["N", 1.0, 0.3333, 0.3788], ["H", 0.3333, 1.0, 0.3561], ["H", 0.1667, 0.1667, 0.3561], ["H", 0.3333, 0.5, 0.3561], ["H", 0.5, 0.8333, 0.3561], ["H", 0.6667, 0.6667, 0.3561], ["H", 0.6667, 0.1667, 0.3561], ["H", 0.8333, 0.5, 0.3561], ["H", 0.0, 0.8333, 0.3561], ["H", 1.0, 0.3333, 0.3561], ["Ga", 0.9977, 0.4994, 0.9995], ["Ga", 0.1631, 0.8306, 0.0003], ["Ga", 0.9972, 0.998, 0.0013], ["Ga", 0.1655, 0.3341, 0.0023], ["Ga", 0.3312, 0.6682, 0.9992], ["Ga", 0.33, 0.1647, 0.0008], ["Ga", 0.4925, 0.4951, 0.9993], ["Ga", 0.6642, 0.833, 0.9997], ["Ga", 0.4998, 0.0014, 0.0025], ["Ga", 0.6592, 0.3284, 0.9993], ["Ga", 0.8265, 0.6624, 0.9988], ["Ga", 0.8329, 0.1683, 0.9998], ["N", 0.1635, 0.6645, 0.0143], ["N", 0.3297, 0.9979, 0.0145], ["N", 0.1644, 0.1646, 0.0149], ["N", 0.3326, 0.5035, 0.0146], ["N", 0.4989, 0.8333, 0.0144], ["N", 0.4963, 0.3318, 0.0146], ["N", 0.6612, 0.6642, 0.0133], ["N", 0.8299, 0.9995, 0.0143], ["N", 0.6674, 0.1682, 0.0148], ["N", 0.8286, 0.4966, 0.013], ["N", 0.9945, 0.8284, 0.0143], ["N", 0.9978, 0.3345, 0.0147], ["Ga", 0.1664, 0.6661, 0.0575], ["Ga", 0.3324, 0.9996, 0.0579], ["Ga", 0.1665, 0.1663, 0.058], ["Ga", 0.334, 0.5013, 0.0577], ["Ga", 0.4999, 0.8328, 0.0577], ["Ga", 0.4999, 0.3336, 0.0577], ["Ga", 0.666, 0.6663, 0.0571], ["Ga", 0.8326, 1.0, 0.0576], ["Ga", 0.6676, 0.1676, 0.0579], ["Ga", 0.8328, 0.4996, 0.057], ["Ga", 0.999, 0.8321, 0.0575], ["Ga", 0.9994, 0.3337, 0.0578], ["N", 0.0, 0.5, 0.072], ["N", 0.1667, 0.8333, 0.072], ["N", 0.0, 0.0, 0.072], ["N", 0.1667, 0.3333, 0.072], ["N", 0.3333, 0.6667, 0.072], ["N", 0.3333, 0.1667, 0.072], ["N", 0.5, 0.5, 0.072], ["N", 0.6667, 0.8333, 0.072], ["N", 0.5, 0.0, 0.072], ["N", 0.6667, 0.3333, 0.072], ["N", 0.8333, 0.6667, 0.072], ["N", 0.8333, 0.1667, 0.072], ["Ga", 0.0, 0.5, 0.1155], ["Ga", 0.1667, 0.8333, 0.1155], ["Ga", 0.0, 0.0, 0.1155], ["Ga", 0.1667, 0.3333, 0.1155], ["Ga", 0.3333, 0.6667, 0.1155], ["Ga", 0.3333, 0.1667, 0.1155], ["Ga", 0.5, 0.5, 0.1155], ["Ga", 0.6667, 0.8333, 0.1155], ["Ga", 0.5, 0.0, 0.1155], ["Ga", 0.6667, 0.3333, 0.1155], ["Ga", 0.8333, 0.6667, 0.1155], ["Ga", 0.8333, 0.1667, 0.1155], ["N", 0.1667, 0.6667, 0.1298], ["N", 0.3333, 1.0, 0.1298], ["N", 0.1667, 0.1667, 0.1298], ["N", 0.3333, 0.5, 0.1298], ["N", 0.5, 0.8333, 0.1298], ["N", 0.5, 0.3333, 0.1298], ["N", 0.6667, 0.6667, 0.1298], ["N", 0.8333, 1.0, 0.1298], ["N", 0.6667, 0.1667, 0.1298], ["N", 0.8333, 0.5, 0.1298], ["N", 0.0, 0.8333, 0.1298], ["N", 1.0, 0.3333, 0.1298], ["Ga", 0.1667, 0.6667, 0.1733], ["Ga", 0.3333, 1.0, 0.1733], ["Ga", 0.1667, 0.1667, 0.1733], ["Ga", 0.3333, 0.5, 0.1733], ["Ga", 0.5, 0.8333, 0.1733], ["Ga", 0.5, 0.3333, 0.1733], ["Ga", 0.6667, 0.6667, 0.1733], ["Ga", 0.8333, 1.0, 0.1733], ["Ga", 0.6667, 0.1667, 0.1733], ["Ga", 0.8333, 0.5, 0.1733], ["Ga", 0.0, 0.8333, 0.1733], ["Ga", 1.0, 0.3333, 0.1733], ["N", 0.0, 0.5, 0.1876], ["N", 0.1667, 0.8333, 0.1876], ["N", 0.0, 0.0, 0.1876], ["N", 0.1667, 0.3333, 0.1876], ["N", 0.3333, 0.6667, 0.1876], ["N", 0.3333, 0.1667, 0.1876], ["N", 0.5, 0.5, 0.1876], ["N", 0.6667, 0.8333, 0.1876], ["N", 0.5, 0.0, 0.1876], ["N", 0.6667, 0.3333, 0.1876], ["N", 0.8333, 0.6667, 0.1876], ["N", 0.8333, 0.1667, 0.1876], ["Ga", 0.0, 0.5, 0.2311], ["Ga", 0.1667, 0.8333, 0.2311], ["Ga", 0.0, 0.0, 0.2311], ["Ga", 0.1667, 0.3333, 0.2311], ["Ga", 0.3333, 0.6667, 0.2311], ["Ga", 0.3333, 0.1667, 0.2311], ["Ga", 0.5, 0.5, 0.2311], ["Ga", 0.6667, 0.8333, 0.2311], ["Ga", 0.5, 0.0, 0.2311], ["Ga", 0.6667, 0.3333, 0.2311], ["Ga", 0.8333, 0.6667, 0.2311], ["Ga", 0.8333, 0.1667, 0.2311], ["N", 0.1667, 0.6667, 0.2453], ["N", 0.3333, 1.0, 0.2453], ["N", 0.1667, 0.1667, 0.2453], ["N", 0.3333, 0.5, 0.2453], ["N", 0.5, 0.8333, 0.2453], ["N", 0.5, 0.3333, 0.2453], ["N", 0.6667, 0.6667, 0.2453], ["N", 0.8333, 1.0, 0.2453], ["N", 0.6667, 0.1667, 0.2453], ["N", 0.8333, 0.5, 0.2453], ["N", 0.0, 0.8333, 0.2453], ["N", 1.0, 0.3333, 0.2453], ["H", 0.3333, 1.0, 0.268], ["H", 0.1667, 0.1667, 0.268], ["H", 0.3333, 0.5, 0.268], ["H", 0.5, 0.8333, 0.268], ["H", 0.6667, 0.6667, 0.268], ["H", 0.6667, 0.1667, 0.268], ["H", 0.8333, 0.5, 0.268], ["H", 0.0, 0.8333, 0.268], ["H", 1.0, 0.3333, 0.268], ["O", 0.3678, 0.9835, 0.8416], ["O", 0.3586, 0.9323, 0.91], ["Hf", 0.2657, 0.9985, 0.8769], ["Lu", 0.1835, 0.5092, 0.6939], ["O", 0.0192, 0.4708, 0.7274], ["Lu", 0.8675, 0.6894, 0.8752], ["O", 0.3373, 0.1668, 0.9593], ["O", 0.4243, 0.0127, 0.7216], ["O", 0.2782, 0.4183, 0.7223], ["O", 0.7871, 0.1444, 0.7805], ["O", 0.8412, 0.674, 0.6637], ["Lu", 0.333, 0.3276, 0.6879], ["O", 0.6353, 0.3067, 0.9583], ["O", 0.1429, 0.8146, 0.7218], ["O", 0.8622, 0.6437, 0.7208], ["O", 0.8064, 0.6489, 0.9574], ["O", 0.0134, 0.4904, 0.6655], ["O", 0.6843, 0.208, 0.7195], ["O", 0.3489, 0.1749, 0.9002], ["Lu", 0.5173, 0.1686, 0.8134], ["O", 0.6933, 0.5242, 0.9024], ["O", 0.4743, 0.4784, 0.9583], ["O", 0.6861, 0.0132, 0.9022], ["O", 0.803, 0.8212, 0.9047], ["O", 0.255, 0.6658, 0.8526], ["Hf", 0.5245, 0.1683, 0.6912], ["O", 0.9719, 0.6384, 0.9097], ["Lu", 0.9748, 0.3072, 0.7603], ["Lu", 0.0787, 0.1837, 0.8664], ["Lu", 0.3026, 0.3115, 0.933], ["O", 0.0723, 0.8892, 0.8898], ["O", 0.9252, 0.184, 0.7187], ["O", 0.6821, 0.5471, 0.844], ["Hf", 0.8486, 0.0113, 0.6923], ["Lu", 0.5116, 0.377, 0.7587], ["O", 0.4241, 0.2782, 0.8317], ["O", 0.3359, 0.1799, 0.7728], ["O", 0.8059, 0.6606, 0.7833], ["Lu", 0.0133, 0.8769, 0.8168], ["Lu", 0.1635, 0.6723, 0.93], ["O", 0.2078, 0.3855, 0.8458], ["O", 0.8522, 0.1764, 0.959], ["Lu", 0.0253, 0.3405, 0.9332], ["Lu", 0.3377, 0.5612, 0.7598], ["O", 0.6894, 0.8498, 0.6647], ["Lu", 0.8654, 0.3168, 0.6926], ["Hf", 0.8092, 0.0233, 0.8114], ["O", 0.1973, 0.5134, 0.9081], ["O", 0.5961, 0.6088, 0.7249], ["Lu", 0.2421, 0.2488, 0.8075], ["Lu", 0.5268, 0.7121, 0.6939], ["Lu", 0.6678, 0.8516, 0.8717], ["Lu", 0.0004, 0.6435, 0.7546], ["Lu", 0.9901, 0.8245, 0.9354], ["Lu", 0.766, 0.7746, 0.7483], ["Lu", 0.3125, 0.8386, 0.6918], ["Lu", 0.6304, 0.6585, 0.8132], ["Lu", 0.5382, 0.365, 0.8723], ["O", 0.4614, 0.9861, 0.7826], ["Lu", 0.1393, 0.518, 0.8185], ["O", 0.9974, 0.4979, 0.9574], ["Hf", 0.3378, 0.5615, 0.8758], ["O", 0.6598, 0.8356, 0.9575], ["O", 0.173, 0.3386, 0.9623], ["O", 0.2887, 0.6738, 0.7909], ["O", 0.9691, 0.6795, 0.8361], ["O", 0.6874, 0.3381, 0.667], ["O", 0.6337, 0.9868, 0.8393], ["O", 0.4088, 0.4375, 0.8934], ["O", 0.3607, 0.1695, 0.6659], ["O", 0.6436, 0.3409, 0.783], ["O", 0.1828, 0.3522, 0.6643], ["Hf", 0.7384, 0.1849, 0.8742], ["O", 0.0045, 0.0738, 0.7993], ["O", 0.8904, 0.1558, 0.8501], ["O", 0.5108, 0.0191, 0.9617], ["O", 0.8367, 0.1522, 0.6634], ["O", 0.9825, 0.9799, 0.9608], ["O", 0.9921, 0.981, 0.6661], ["O", 0.1659, 0.383, 0.7838], ["O", 0.6828, 0.8499, 0.7842], ["O", 0.5065, 0.5147, 0.6667], ["O", 0.1458, 0.8166, 0.9597], ["O", 0.8135, 0.8518, 0.8374], ["Lu", 0.7999, 0.4447, 0.9281], ["O", 0.6087, 0.234, 0.8997], ["Lu", 0.414, 0.8296, 0.8241], ["Lu", 0.8004, 0.4879, 0.8139], ["O", 0.9662, 0.478, 0.7886], ["O", 0.4888, 0.0012, 0.665], ["O", 0.6957, 0.2907, 0.8422], ["O", 0.3515, 0.6986, 0.7209], ["O", 0.3348, 0.7002, 0.9588], ["Lu", 0.6846, 0.5203, 0.6923], ["Hf", 0.9961, 0.8127, 0.6915], ["Hf", 0.4737, 0.1388, 0.9346], ["O", 0.502, 0.693, 0.8433], ["O", 0.9293, 0.914, 0.7194], ["O", 0.3418, 0.6797, 0.6648], ["O", 0.6742, 0.9009, 0.7207], ["O", 0.153, 0.8324, 0.6634], ["O", 0.5077, 0.3263, 0.7125], ["Lu", 0.2864, 0.9748, 0.7589], ["O", 0.1065, 0.8332, 0.7809], ["Lu", 0.4971, 0.8594, 0.9334], ["O", 0.8811, 0.3329, 0.8989], ["Lu", 0.6242, 0.6354, 0.9307], ["Lu", 0.8459, 0.0123, 0.9339], ["Lu", 0.6226, 0.0303, 0.7491], ["O", 0.0511, 0.1771, 0.9117], ["O", 0.5021, 0.7132, 0.9021], ["O", 0.1592, 0.0667, 0.8436], ["O", 0.4652, 0.5064, 0.7848]]}, "definitions": "The barrier for holes is the channel's valence edge less the insulator's, and that for electrons is the insulator's conduction edge less the channel's. By our own rule, the glass's valence edge passes over one filled level for every 20 anions, which in oxides usually puts it 0.2 to 0.7 eV under the highest, and with nitrogen can put it further. Its conduction edge passes over up to as many empty levels that are spread over fewer than ten atoms.", "notes_on_the_results": {"known_limit": "Against 12 measured cases on GaN and SiC, ten of this method's conduction edges were within about 0.8 eV, as often high as low. MgO's was about 3 eV too low, and that of an oxide of Al and Ti 1.5 eV too high. So a change in the barrier for electrons between insulators was no better than predicting none. "}, "run_times": ["r²SCAN and HSE06 on the channel's crystal (4 atoms): 11 s on 16 vCPUs (Intel Xeon).", "melt, quench and vibrations of the glass with PET-MAD, 6 runs (104 atoms): 2,492 to 2,646 s each on 4 vCPUs (AMD EPYC).", "r²SCAN relaxation of the glass in the DFT code, 6 runs (104 atoms): 141 to 782 s each on 16 vCPUs (AMD EPYC, Intel Xeon).", "levels of the glass in the DFT code, once with HSE06 and twice with dielectric-dependent PBE0, 6 runs (104 atoms): 577 to 1,160 s each on 16 vCPUs (AMD EPYC, Intel Xeon).", "melt and quench of the insulator on the channel with PET-MAD, 10 runs (281 atoms): 1,081 to 1,818 s each on 16 vCPUs (AMD EPYC).", "r²SCAN relaxation of the stack in the DFT code, 10 runs (371 atoms): 365 to 853 s each on 16 vCPUs (AMD EPYC, Intel Xeon)."]}